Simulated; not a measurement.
{"formula": "RbNa2Pa2O7", "space_group": "I4/mmm", "property": "magnetic ordering temperature, exchange couplings and magnons", "method": {"name": "r²SCAN linear response, with a classical Monte Carlo", "program": "The DFT code and UppASD 6.0.2"}, "notes": ["These values belong to the calculated collinear order, which may well not be the real one, and another order would have others.", "The spins are turned slightly, with all the electrons free to relax, and the energy is mapped on E = −Σ J e·e over pairs of unit vectors, so a positive J favours parallel spins.", "The model leaves out anisotropy, which can hold a collinear order against a small gain.", "The Curie–Weiss temperature is much rougher than an ordering temperature, and can have the wrong sign where couplings compete.", "A coupling's neighbours are the number of such pairs that an atom of its first site has, on average.", "An element's sites are numbered as they come in the structure.", "The values leave out spin–orbit coupling.", "The remaining notes are on the crystal's structure and ground state.", "Few compounds of Pa have been made, so a missing competing phase is likelier than usual.", "Without a U, r²SCAN can turn an insulating oxide or halide with moments into a metal.", "r²SCAN can give a metal moments that are too large, or that the real one lacks, and can choose the wrong order."], "caution": "Some of these results are doubtful; see the notes after them.", "values": {"curie_temperature_K": null, "mean_field_temperature_K": null, "curie_weiss_temperature_K": 91, "model_keeps_the_order": false, "magnon_bandwidth_meV": null, "mean_spins_with_what_they_induce_μB": {"O1": 0.24, "O2": 0.24}, "chief_couplings": [{"pair": "O2–O2", "distance_Å": 3.43, "neighbours": 4, "J_meV": 0.16}, {"pair": "O2–O2", "distance_Å": 4.39, "neighbours": 4, "J_meV": 0.6}, {"pair": "O2–O2", "distance_Å": 8.44, "neighbours": 1, "J_meV": 5.9}, {"pair": "O1–O2", "distance_Å": 4.22, "neighbours": 2, "J_meV": 13.8}, {"pair": "O1–O2", "distance_Å": 6.09, "neighbours": 8, "J_meV": 0.22}, {"pair": "O1–O1", "distance_Å": 4.39, "neighbours": 4, "J_meV": -0.35}]}, "structure": {"cell": {"a": 4.391, "c": 19.788}, "sites": [["Rb", "2a", 0, 0, 0], ["Na", "4d", 0, 0.5, 0.25], ["Pa", "4e", 0, 0, 0.3894], ["O", "2b", 0, 0, 0.5], ["O", "4e", 0, 0, 0.2868], ["O", "8g", 0, 0.5, 0.1102]], "relaxed_in": "r²SCAN", "starting_structure": "a calculated one from the Alexandria database"}, "ground_state": {"method": "r²SCAN", "program": "dft", "energy_above_hull_meV_per_atom": 94, "magnetic_order": "ferromagnetic", "kind_of_order_is_decided_in_this_method": false}, "notes_on_the_results": {"notes": ["No d or f shell in it has a moment of over 0.25 μB, so the model takes the atoms with the largest moments for its spins. Such moments needn't act as rigid spins, so its temperatures may be far off.", "An oxide or a halide without a gap is often a false metal, whose couplings can be far from the real crystal's.", "In this calculation it is a metal.", "All of one atom's couplings add up to: O1 +26.3, O2 +22.0 meV. The model fades them out between 12 and 24 Å, and each sum is of the faded ones, though the chief couplings are given whole.", "Cooled in UppASD, the model ends in a spiral or canted state, 0.60 meV per spin below this order. That gain is 4.8% of the cooled state's energy. In that state the O2–O2 pairs at 4.39 Å that are parallel in this order have a mean cosine of 0.00, and the O1–O2 pairs at 7.51 Å that are parallel in this order have a mean cosine of −1.00.", "In a classical Monte Carlo (UppASD) the cooled state orders at 12 K, against 97 K in mean field. Since that state isn't the collinear order that was calculated, neither of its temperatures is given as a value. Couplings from small turns may not hold so far from the calculated order, so they suggest only that turning some spins would lower it. In one direction its order has next to no stiffness, since its layers or chains are hardly coupled or since couplings cancel, and a lone layer or chain of such spins never quite orders. So the Monte Carlo's figure is only an estimate: the temperature at which the order spreads across the finite sample that was simulated, or across one of its layers. Whether and where the real crystal orders would depend on its anisotropy and on quantum fluctuations, which are left out.", "The response is on a k-mesh of 512 points, with a smearing of 0.1 eV.", "A metal's distant couplings converge slowly. In our test on 142 metals of up to 16 atoms, by the force theorem, a k-mesh 1.5 times as fine, with the couplings faded out by 36 Å, changed the mean-field temperature by a median 1%. It changed those stiffnesses and magnon speeds that we would give as values by a median 3%, and one in ten by over 14%, and it reversed the order's stability against small turns in 9 of the metals.", "The remaining notes are on the crystal's structure and ground state.", "The gap with spin–orbit coupling isn't given, since it didn't pass our checks.", "The magnetic order is undecided, since no order with opposed spins was tried.", "The ground state's Fermi level lies about 0.4 eV below a gap of about 3.3 eV, with 1 hole between them for every 12 atoms."]}, "run_times": {"this_property": ["r²SCAN single point (12 atoms, 72 k-points, spin-polarised, light settings): 6 s on 4 vCPUs (AMD EPYC).", "r²SCAN single point with exchange couplings (12 atoms, 512 k-points, spin-polarised): 10 min on 8 vCPUs (Intel Xeon).", "UppASD, classical Heisenberg Monte Carlo temperature scan with the model's ground state (3 spins and 1,353 couplings per cell, supercells of some thousands of spins): 6.8 min on 2 vCPUs (AMD EPYC).", "UppASD, classical Heisenberg Monte Carlo temperature scan with the model's ground state, repeated with runs 16 times as long (3 spins and 1,353 couplings per cell, supercells of some thousands of spins): 10 min on 16 vCPUs (AMD EPYC).", "Together these used 4.4 vCPU-hours."]}}